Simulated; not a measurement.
{"property": "hyperfine couplings of a paramagnetic defect, as ESR and ENDOR would see them", "host": "α-Al₂O₃", "formula": "Al2O3", "defect": "C on a site of Al next to La on a site of Al", "symbol": "C_Al–La_Al", "charge": 0, "spin_S": "1/2", "method": "Every coupling is calculated by DFT, and not measured, in the plane-wave PAW program VASP 6.6.1 (a patched build), with the tensors as in Szász, Hornos, Marsman and Gali (Phys. Rev. B 88, 075202). Each is under its method's name: the screened hybrid HSE06; DD-PBE0, an unscreened hybrid with a share of 1/ε∞ = 0.322 of exact exchange (with ε∞ from r²SCAN in our DFT code); the meta-GGA r²SCAN; or the GGA PBEsol. With less exact exchange a trapped carrier tends to spread further. The cell has 190 sites, on r²SCAN's lattice from our DFT code, with the Γ point alone, a cutoff of 400 eV and the PAW files Al_GW, C, La_GW and O. The starting structure and the spin came from an earlier search over sites, shapes and spins, in r²SCAN and HSE06 in our DFT code. HSE06 relaxed it at that spin, aiming at forces under 0.05 eV/Å. Each method was then made self-consistent at that one structure and spin, from HSE06's orbitals. The contact term includes VASP's perturbative term for the core's polarisation at C and O, which VASP finds with a GGA's potential in every method. It leaves out the frozen core's polarisation at Al and La. No quadrupole coupling is given for La, as the field gradient there depends too much on the PAW file or on spin–orbit coupling. The calculation is scalar-relativistic, with no spin–orbit coupling, and so has no g shift and no orbital term. It has no vibrations either. Nuclear spins, moments and abundances are from EasySpin's table, after Stone (IAEA INDC(NDS)-0658 and 0650).", "lab_check": "For nuclei other than transition-metal guests' own, the method passed its check against 73 measured couplings of 45 centres: HSE06's median error in a coupling's size was 7%, with 65 within 30%. DD-PBE0's was 7%, r²SCAN's 10% and PBEsol's 19%. HSE06's median error in 16 measured quadrupole couplings' sizes was 8%, and 58 of 71 centres had the point group of their source's model. Signs weren't checked, and many of the measured values were read from abstracts or from others' tables. Another 8 measured centres have no finished calculation.", "known_error": "In tests in HSE06 on a few centres, the largest coupling of the atom with the most spin changed by up to 7% in a cell twice as large (5 centres, in SiC, AlN, Si₃N₄ and HfO₂), by up to 3% with a higher cutoff and finer grids (9 centres), and by under 1% when relaxed further (10). In the first two of those tests, weaker couplings changed by up to 11% and 6%. All of those were at the Γ point. For five more centres in smaller cells of InGaZnO₄, In₂O₃ and ZnO, three of them at a mean-value point, the higher cutoff and finer grids changed none by over 4%. In narrower gaps the spin reaches further, and the errors are larger: for Se⁺ in Si, in PBEsol, 512 sites on a mesh changed the nearest Si's coupling by about 20%, and a weaker one by over a factor of two. Each PAW file was tested on a few small radicals or free ions, against all-electron X2C in PySCF in the same functional, with the coupling's operator by our own code. Each isotope below has VASP's error in a for the worst test with s-like spin, and for the worst with pure p or d spin, whose a comes from polarisation alone, where there was such a test. Those errors are percentages of the all-electron HSE06 value, and a positive one lies on the side away from zero. With p or d spin, much of r²SCAN's and PBEsol's difference from HSE06 in a is this error in the core's treatment, so b and the atoms' spins compare the functionals more fairly. The field gradients weren't tested in that way. Quadrupole couplings of B, Zn, Ga, Ge and In may be somewhat off. Searching 61 defects again, with three times the random moves, found a lower state at 7 of their 183 stable charges (4%).", "definitions": "Couplings are for H = S·A·I, with the state's whole spin S, and include the sign of the isotope's magnetic moment. The isotropic part a is the contact term. The axial part b is half of the dipolar principal value of largest size, so an axial tensor has a + 2b along its axis and a − b across it. At g = 2, 28.0 MHz splits a line by 1 mT. Vzz is the electric field gradient's principal value of largest size, and η is |Vxx − Vyy|/|Vzz|. In the methods other than HSE06, b and Vzz are from the principal values whose axes lie nearest to HSE06's. An atom's spin is the net spin, in electrons, of all the space that is nearer to it than to any other atom, so a vacancy's is shared among its neighbours. The parts by angular momentum are those within its PAW sphere, which misses much of a diffuse orbital and can take in some of a neighbour's. Places are in Å from the defect's middle. They and the axes are in the Cartesian frame of the primitive cell below. A small v is a vacancy.", "notes": ["The quadrupole coupling of Al may be somewhat too small, through its PAW file."], "structure_in_HSE06": {"in_words": "One C lies 0.88 Å from a 6-fold site of Al, with 3 O at 1.34 to 1.42 Å. One La lies 0.62 Å from a 6-fold site of Al, with 10 O at 2.11 to 2.97 Å. Those two atoms are 3.17 Å apart.", "atoms_as_element_x_y_z_spin": ["C 0.44 -1.43 0.53 0.69", "La -0.44 1.43 -0.53 0.00", "O 0.79 -0.35 -0.17 0.07", "O 0.57 -2.60 -0.11 0.07", "O 1.13 -1.28 1.76 0.05", "O -2.53 1.50 -0.26 0.00", "O 0.52 3.37 -0.27 0.00", "O -1.22 0.27 -2.52 0.00", "Al 2.16 0.22 1.02 0.00", "O -1.17 -2.53 2.02 0.03", "O 1.15 1.49 -2.50 0.00", "O -1.13 2.90 -2.50 0.00"]}, "spin_on_all_atoms_by_element": {"HSE06": {"Al": 0.03, "C": 0.69, "La": 0.0, "O": 0.28}, "DD-PBE0": {"Al": 0.03, "C": 0.7, "La": 0.0, "O": 0.27}, "r²SCAN": {"Al": 0.03, "C": 0.69, "La": 0.01, "O": 0.27}, "PBEsol": {"Al": 0.04, "C": 0.64, "La": 0.01, "O": 0.32}}, "isotopes": {"¹³C": {"I": "1/2", "γ/2π_MHz/T": 10.708, "natural_abundance_percent": 1.07, "tests_on_radicals": {"with s-like spin": {"all_electron_a_in_HSE06_MHz": 288, "VASP's_error_percent": {"HSE06": 1, "r²SCAN": 9, "PBEsol": 5}}, "with pure p spin": {"all_electron_a_in_HSE06_MHz": 83.2, "VASP's_error_percent": {"HSE06": 5, "r²SCAN": 40, "PBEsol": 19}}, "VASP's_error_in_b_in_HSE06_percent": 3}}, "¹³⁹La": {"I": "7/2", "γ/2π_MHz/T": 6.061, "Q_barn": 0.2, "natural_abundance_percent": 99.91, "tests_on_radicals": {"with pure d spin": "none", "with s-like spin": {"all_electron_a_in_HSE06_MHz": 2920, "VASP's_error_percent": {"HSE06": -8, "r²SCAN": -11, "PBEsol": -17}}, "VASP's_error_in_b_in_HSE06_percent": -2}}, "¹⁷O": {"I": "5/2", "γ/2π_MHz/T": -5.774, "Q_barn": -0.0256, "natural_abundance_percent": 0.038, "tests_on_radicals": {"with s-like spin": {"all_electron_a_in_HSE06_MHz": -275, "VASP's_error_percent": {"HSE06": 3, "r²SCAN": 15, "PBEsol": 6}}, "with pure p spin": {"all_electron_a_in_HSE06_MHz": -58.8, "VASP's_error_percent": {"HSE06": 5, "r²SCAN": 69, "PBEsol": 19}}, "VASP's_error_in_b_in_HSE06_percent": 2}}, "²⁷Al": {"I": "5/2", "γ/2π_MHz/T": 11.103, "Q_barn": 0.1466, "natural_abundance_percent": 100.0, "tests_on_radicals": {"with s-like spin": {"all_electron_a_in_HSE06_MHz": 640, "VASP's_error_percent": {"HSE06": -1, "r²SCAN": -5, "PBEsol": 0}}, "with pure p spin": {"all_electron_a_in_HSE06_MHz": -118, "VASP's_error_percent": {"HSE06": 4, "r²SCAN": 11, "PBEsol": -4}}, "VASP's_error_in_b_in_HSE06_percent": 0}}}, "about_the_shells": "No symmetry was imposed on the runs. The approximate point group has those of the crystal's operations that keep the nearby atoms within 0.07 Å (0.2 Å in a flexible network, if its bonds match), and the main spins and their couplings within 15%, in HSE06 or on a mesh if one was run. Spins and tensors are averaged over it, since the supercell and its k-point often have less symmetry than the defect. Where they split like nuclei by more than that, the group found is too low. A shell is the nuclei of one element that lie about as far from the defect's middle and whose principal values match within about 5% of the largest, by symmetry or by chance. Its values are their mean, and its place, neighbours and axis are those of one of them. Only the defect's own atoms, those with the most spin and the most strongly coupled are given, and none that lies nearly as close to the defect's image in the next cell. The values are for one frozen structure, whose spin can be gathered on fewer atoms than ESR finds. A real centre that hops or tunnels between like distortions shows their average, and one on another of the host's sites may differ.", "approximate_point_group": "C1", "shells": [{"nucleus": "¹³C", "count": 1, "role": "the defect's own and the one with the most spin in HSE06", "place_Å": "0.44 -1.43 0.53", "neighbours": "3 O at 1.34 to 1.42 Å", "spin_on_each_atom": {"HSE06": 0.688, "DD-PBE0": 0.698, "r²SCAN": 0.693, "PBEsol": 0.64}, "spin_in_its_sphere_in_HSE06": {"s": 0.098, "p": 0.374}, "isotropic_a_MHz": {"HSE06": 677, "DD-PBE0": 687, "r²SCAN": 729, "PBEsol": 622}, "core's_part_of_a_in_HSE06_MHz": -71.7, "axial_b_MHz": {"HSE06": 74.2, "DD-PBE0": 75.4, "r²SCAN": 76.1, "PBEsol": 67.5}, "principal_values_in_HSE06_MHz": [825, 603, 602], "axis_of_b_in_HSE06": "0.96 -0.11 -0.25"}, {"nucleus": "¹³⁹La", "count": 1, "role": "the defect's own", "place_Å": "-0.44 1.43 -0.53", "from_the_nearest_atom_with_the_most_spin_Å": 3.17, "neighbours": "10 O at 2.11 to 2.97 Å", "spin_on_each_atom": {"HSE06": 0.004, "DD-PBE0": 0.004, "r²SCAN": 0.005, "PBEsol": 0.008}, "spin_in_its_sphere_in_HSE06": {"d": 0.003, "f": 0.002}, "isotropic_a_MHz": {"HSE06": 4.36, "DD-PBE0": 3.6, "r²SCAN": 2.87, "PBEsol": 6.83}, "axial_b_MHz": {"HSE06": 1.78, "DD-PBE0": 1.59, "r²SCAN": 1.5, "PBEsol": 2.78}, "principal_values_in_HSE06_MHz": [7.91, 2.89, 2.26], "axis_of_b_in_HSE06": "-0.07 0.96 -0.27"}, {"nucleus": "¹⁷O", "count": 1, "place_Å": "0.79 -0.35 -0.17", "from_the_nearest_atom_with_the_most_spin_Å": 1.34, "neighbours": "1 C at 1.34 Å, 2 Al at 1.90 to 2.10 Å and 1 La at 2.19 Å", "spin_on_each_atom": {"HSE06": 0.07, "DD-PBE0": 0.068, "r²SCAN": 0.066, "PBEsol": 0.076}, "spin_in_its_sphere_in_HSE06": {"s": 0.004, "p": 0.046}, "isotropic_a_MHz": {"HSE06": -37.0, "DD-PBE0": -37.4, "r²SCAN": -42.6, "PBEsol": -34.5}, "core's_part_of_a_in_HSE06_MHz": 8.59, "axial_b_MHz": {"HSE06": -13.6, "DD-PBE0": -13.6, "r²SCAN": -13.5, "PBEsol": -13.5}, "principal_values_in_HSE06_MHz": [-64.3, -23.9, -22.8], "axis_of_b_in_HSE06": "0.96 -0.04 -0.26", "quadrupole_coupling_eQVzz/h_MHz": {"HSE06": -8.44, "DD-PBE0": -8.54, "r²SCAN": -8.45, "PBEsol": -7.92}, "η_in_HSE06": 0.24}, {"nucleus": "¹⁷O", "count": 1, "place_Å": "0.57 -2.60 -0.11", "from_the_nearest_atom_with_the_most_spin_Å": 1.34, "neighbours": "1 C at 1.34 Å and 2 Al at 1.90 to 2.05 Å", "spin_on_each_atom": {"HSE06": 0.069, "DD-PBE0": 0.068, "r²SCAN": 0.066, "PBEsol": 0.072}, "spin_in_its_sphere_in_HSE06": {"s": 0.004, "p": 0.046}, "isotropic_a_MHz": {"HSE06": -36.2, "DD-PBE0": -36.7, "r²SCAN": -43.3, "PBEsol": -32.7}, "core's_part_of_a_in_HSE06_MHz": 8.47, "axial_b_MHz": {"HSE06": -13.5, "DD-PBE0": -13.5, "r²SCAN": -13.6, "PBEsol": -13.0}, "principal_values_in_HSE06_MHz": [-63.2, -23.0, -22.3], "axis_of_b_in_HSE06": "0.91 -0.36 -0.23", "quadrupole_coupling_eQVzz/h_MHz": {"HSE06": -8.07, "DD-PBE0": -8.15, "r²SCAN": -8.03, "PBEsol": -7.55}, "η_in_HSE06": 0.6}, {"nucleus": "¹⁷O", "count": 1, "place_Å": "1.13 -1.28 1.76", "from_the_nearest_atom_with_the_most_spin_Å": 1.42, "neighbours": "1 C at 1.42 Å and 3 Al at 1.90 to 2.11 Å", "spin_on_each_atom": {"HSE06": 0.054, "DD-PBE0": 0.054, "r²SCAN": 0.053, "PBEsol": 0.056}, "spin_in_its_sphere_in_HSE06": {"s": 0.004, "p": 0.034}, "isotropic_a_MHz": {"HSE06": -36.8, "DD-PBE0": -37.0, "r²SCAN": -43.3, "PBEsol": -35.1}, "core's_part_of_a_in_HSE06_MHz": 6.14, "axial_b_MHz": {"HSE06": -10.7, "DD-PBE0": -10.8, "r²SCAN": -10.9, "PBEsol": -10.1}, "principal_values_in_HSE06_MHz": [-58.3, -27.0, -25.2], "axis_of_b_in_HSE06": "0.99 -0.04 0.13", "quadrupole_coupling_eQVzz/h_MHz": {"HSE06": -7.58, "DD-PBE0": -7.65, "r²SCAN": -7.55, "PBEsol": -7.16}, "η_in_HSE06": 0.23}, {"nucleus": "²⁷Al", "count": 1, "place_Å": "2.13 -2.58 -1.19", "from_the_nearest_atom_with_the_most_spin_Å": 2.67, "neighbours": "6 O at 1.83 to 1.98 Å", "spin_on_each_atom": {"HSE06": 0.009, "DD-PBE0": 0.008, "r²SCAN": 0.009, "PBEsol": 0.01}, "spin_in_its_sphere_in_HSE06": {"s": 0.003, "p": 0.004, "d": 0.002}, "isotropic_a_MHz": {"HSE06": 27.4, "DD-PBE0": 26.1, "r²SCAN": 28.9, "PBEsol": 33.6}, "axial_b_MHz": {"HSE06": 2.21, "DD-PBE0": 2.18, "r²SCAN": 2.19, "PBEsol": 2.3}, "principal_values_in_HSE06_MHz": [31.8, 25.4, 24.9], "axis_of_b_in_HSE06": "0.77 0.03 -0.64", "quadrupole_coupling_eQVzz/h_MHz": {"HSE06": 1.26, "DD-PBE0": 1.27, "r²SCAN": 1.23, "PBEsol": 1.26}, "η_in_HSE06": 0.81}, {"nucleus": "¹⁷O", "count": 1, "place_Å": "-1.17 -2.53 2.02", "from_the_nearest_atom_with_the_most_spin_Å": 2.45, "neighbours": "3 Al at 1.79 to 1.84 Å", "spin_on_each_atom": {"HSE06": 0.033, "DD-PBE0": 0.032, "r²SCAN": 0.033, "PBEsol": 0.04}, "spin_in_its_sphere_in_HSE06": {"s": 0.002, "p": 0.024}, "isotropic_a_MHz": {"HSE06": -19.3, "DD-PBE0": -19.5, "r²SCAN": -21.4, "PBEsol": -18.5}, "core's_part_of_a_in_HSE06_MHz": 3.86, "axial_b_MHz": {"HSE06": -5.47, "DD-PBE0": -5.34, "r²SCAN": -5.79, "PBEsol": -6.18}, "principal_values_in_HSE06_MHz": [-30.2, -13.8, -13.8], "axis_of_b_in_HSE06": "-0.36 -0.57 0.74", "quadrupole_coupling_eQVzz/h_MHz": {"HSE06": 3.76, "DD-PBE0": 3.79, "r²SCAN": 3.58, "PBEsol": 3.44}, "η_in_HSE06": 0.5}, {"nucleus": "²⁷Al", "count": 1, "place_Å": "2.16 0.22 1.02", "from_the_nearest_atom_with_the_most_spin_Å": 2.44, "neighbours": "6 O at 1.76 to 2.05 Å", "spin_on_each_atom": {"HSE06": 0.004, "DD-PBE0": 0.003, "r²SCAN": 0.004, "PBEsol": 0.004}, "spin_in_its_sphere_in_HSE06": {"s": 0.001, "p": 0.001}, "isotropic_a_MHz": {"HSE06": 13.5, "DD-PBE0": 12.7, "r²SCAN": 13.7, "PBEsol": 17.4}, "axial_b_MHz": {"HSE06": 1.18, "DD-PBE0": 1.17, "r²SCAN": 1.15, "PBEsol": 1.19}, "principal_values_in_HSE06_MHz": [15.9, 12.5, 12.1], "axis_of_b_in_HSE06": "0.71 0.67 0.22", "quadrupole_coupling_eQVzz/h_MHz": {"HSE06": -8.32, "DD-PBE0": -8.41, "r²SCAN": -8.01, "PBEsol": -7.98}, "η_in_HSE06": 0.17}], "agreement_between_methods": {"about": "Each is against HSE06. The overlap is 1 − Σ|s − s′|/Σ(|s| + |s′|) over all atoms, and is 1 where their spins are the same. The counts and the mean are over the shells above that have a principal value of 5 MHz or more in HSE06, and the mean is of the changes' sizes, in the principal value whose axis lies nearest to that of HSE06's largest.", "DD-PBE0": {"overlap_of_the_atoms'_spins": 0.99, "shells_with_the_same_sign_of_a": "8 of 8", "same_strongest_shell": true, "mean_change_in_the_largest_principal_value_percent": 3}, "r²SCAN": {"overlap_of_the_atoms'_spins": 0.99, "shells_with_the_same_sign_of_a": "8 of 8", "same_strongest_shell": true, "mean_change_in_the_largest_principal_value_percent": 10}, "PBEsol": {"overlap_of_the_atoms'_spins": 0.95, "shells_with_the_same_sign_of_a": "8 of 8", "same_strongest_shell": true, "mean_change_in_the_largest_principal_value_percent": 16}}, "host_crystal": {"space_group": "R-3c", "primitive_cell_Å": ["-4.7596 0.0000 0.0000", "2.3798 -4.1219 0.0000", "-2.3798 1.3740 4.3321"], "supercell_matrix": [[-2, -3, -1], [0, 2, -1], [3, 0, -1]], "nearest_image_Å": 12.7}, "run_times": ["a rough start in PBEsol or PBEsol+U, an HSE06 relaxation, and the couplings in HSE06 and then in the three other methods, in VASP (190 atoms): 9,608 s on 16 vCPUs (AMD EPYC)."]}